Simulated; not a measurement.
{"property": "core-level binding energies and their shifts (XPS)", "surface": "amorphous Si₂N₂O with 1.7 NH₂, 3.4 OH and 3.4 NH per nm²", "species": "ZrCl4 (zirconium tetrachloride), adsorbed whole. Its Zr is bonded to 2 N of the surface. It accepts 2 hydrogen bonds.", "series": ["Core levels after adsorption of the compounds MCl4 on amorphous Si₂N₂O with 1.7 NH₂, 3.4 OH and 3.4 NH per nm², changing the central atom M"], "slab": "The slab was cut from a glass that learned NEP potentials quenched from the melt, and that r²SCAN+rVV10 relaxed to zero stress. Its lower part is held, and the cut bonds there are capped with H. The learned PET-MAD-S 1.6 annealed both the glass and the slab's top, and r²SCAN+rVV10 then chose among several forms. Here its cell has 38 N, 18 O, 35 Si, 24 H, Zr and 4 Cl in all, on 1.18 nm², which makes 0.85 of the added species per nm². This is one patch of 1.2 nm² of one glass, whose sites differ from each other and from other patches'. Its top has tetrahedra that share an edge, which may be unusually reactive. The clean face is metastable, as a rearranged form of a slab of 115 atoms lies about 2.6 eV lower in r²SCAN+rVV10.", "definition": "A binding energy is the energy that takes one electron out of that atom's core shell, with the other electrons relaxed and the nuclei held, as in the main line of an X-ray photoelectron spectrum (XPS). It counts from the clean face's vacuum level, with the substrate's own lines held where they are on the clean face, as spectra are aligned in practice. A measured spectrum counts from the sample's Fermi level, and so lies several eV lower, so it's the distances between the lines here, the substrate's included, that compare with one. A shift is this line less the other, so that a positive one is a higher binding energy. Its initial-state part is the change in the depth of the shell's Kohn–Sham level without a hole, and its final-state part is the rest, which is negative where the hole is better screened. Satellites, multiplets and vibrations are left out.", "method": "Plane-wave PAW DFT in VASP 6.6.1, in r²SCAN, HSE06 and PBEsol, all on that one structure, with a cutoff of 450 eV, real-space projectors, Gaussian smearing of 0.05 eV, the Γ point, and the Coulomb kernel cut off across the vacuum. The PAW files are N_GW, O, Si_GW, H, Zr_sv and Cl_GW. Each energy is the difference of two self-consistent total energies, with and without the hole (ΔSCF). The hole is spherical and has no spin, and the rest of the core is frozen. The runs have no spin. The electron leaves the slab. Our own classical correction turns the thin slab, with a hole in every cell, into a thick solid with one hole. It treats the hole as a charge in a layered dielectric (after Komsa and Pasquarello, Phys. Rev. Lett. 110, 095505, 2013), whose permittivity is the slab's own answer to a field in r²SCAN. With a hole the bands' fillings are held, with few or no empty bands, so VASP's warnings of too few bands and of their order are expected. The energy is minimised until a step gains under 3 meV, or for at most 16 steps (twice, if those still gain over 30), in PBEsol from the ground state's orbitals, and then in each other functional from the last one's. That aims at the state which grows out of the ground state, though where the hole pulls an empty level down, electrons can drift into it. Charges are Bader's, from critic2, and count the hole's own. They're only a rough guide to a shift, since a hole makes its atom's basin swell, and the border between two atoms of one element moves easily. So a species' gain of Bader electrons overstates what the hole draws from the slab, most of all where its atom is bonded to the surface. A bond here is a distance within about 0.4 Å of the sum of two covalent radii.", "scale": "The calculation gives only differences, so each functional is made to match one measured line of each element, which no shift depends on: Zr 3d5/2 at 178.8 eV from the Fermi level in zirconium (as given by the X-Ray Data Booklet), with HSE06 made to match r²SCAN on ZrCl4 gas instead; Cl 2p3/2 at 207.39 eV in HCl gas (as given by Beach, 1985); N 1s at 405.52 eV in NH3 gas (as given by Jana and Herbert, 2023); O 1s at 539.9 eV in H2O gas (as given by Ozaki et al., 2016); Si 2p3/2 at 107.1 eV in SiH4 gas (our estimate from the 107.3 eV that Ozaki et al., 2016 give for Si 2p, which we take for the doublet's centre). ", "known_errors": "Our lab check was on OH, water and small molecules on oxides, half of them on TiO₂. r²SCAN missed 14 measured shifts between two lines of one element in one sample by 0.30 eV on average, or 11% of their mean size (HSE06 by 0.31 eV and PBEsol by 0.29 eV), and by 1.1 at most, and had the right sign in 14 of the 14 of 0.2 eV or more. It missed 4 distances between lines of unlike elements by 0.34 eV on average, or 0.16% (HSE06 by 0.26 eV and PBEsol by 0.53 eV), and by 0.5 at most. That met our own marks. It had no case like this one, with such a species on this sort of substrate, so these values' errors may be larger. A transition metal's own line in a compound is less sure: r²SCAN missed 6 measured shifts of Ti, Cr, Fe and Co between gases by 0.45 eV on average, or 18% (HSE06 by 0.30 eV). The scale of Zr is set in a metallic crystal, and carries over to other materials less well. On such scales r²SCAN's binding energies of gases were off from measurements by -0.1 to +0.1 eV for Sn, -1.2 to -0.3 eV for Ti, -1.1 to -0.3 eV for Cr, +0.3 to +0.4 eV for Fe and +0.2 to +0.9 eV for Co (at most 0.3%), and no other element was tested. A distance between such a line and another element's has that error too, and shifts between like compounds should be surer. On the molecules by which we chose the PAW files, r²SCAN's shifts differed on average from those of all-electron PySCF, whose whole core relaxes, by 0.05 eV for Zr (2%; 4 molecules; 0.05 eV in the final-state part alone), 0.09 eV for Cl (3%; 7 molecules; 0.03 eV in the final-state part alone), 0.04 eV for N (1%; 8 molecules; 0.02 eV in the final-state part alone), 0.03 eV for O (2%; 8 molecules; 0.05 eV in the final-state part alone) and 0.18 eV for Si (7%; 6 molecules; 0.11 eV in the final-state part alone). In tests on a few insulators and semiconductors, a line moved by 0.03 eV on average and 0.16 at most with the holes twice as far apart, at the same coverage (21 holes, in PBEsol); by 0.03 eV on average and 0.10 at most with a thicker slab (9 holes, in PBEsol); by 0.01 eV on average and 0.08 at most with a finer k-mesh (15 holes, in PBEsol); by 0.03 eV on average and 0.13 at most with a cutoff of 600 eV and exact projectors (9 holes, in r²SCAN). Between our thin slabs of one compound, the distance of the substrate's own lines from each other varies by up to about 0.4 eV (0.7 in SrTiO₃). No shift of a surface species from a free molecule was checked against measurements, and such a one also has the error of the face's vacuum level. The lines are for this coverage, and include the field of the species in the other cells. In three PBEsol tests outside metals, a quarter of the coverage moved a line by 0.14 to 0.37 eV, or 14 to 27% of the species' change to the vacuum level. A line also depends on its structure: bonds 0.02 Å shorter moved one molecule's Hf 4f by 0.22 eV.", "substrate": {"about": "Its own lines are of a hole on one atom near the clean slab's middle, which is only 5 Å under its outermost atoms, moved by their initial-state shifts to the mean of that element's atoms there.", "binding_energy_eV": {"Si 2p3/2": {"r²SCAN": 106.66, "HSE06": 106.7, "PBEsol": 106.46}, "N 1s": {"r²SCAN": 402.2, "HSE06": 402.26, "PBEsol": 402.29}, "O 1s": {"r²SCAN": 536.35, "HSE06": 536.32, "PBEsol": 536.35}}, "standard_deviation_of_those_atoms'_levels_in_r²SCAN_eV": {"Si": 0.25, "N": 0.28, "O": 0.31}, "electronic_permittivity_in_the_slab's_middle_in_r²SCAN": 3.3, "change_of_the_vacuum_level_from_the_clean_face's_in_r²SCAN_eV": 1.15}, "lines": [{"line": "Zr 3d5/2", "atom": "Zr1", "which_is": "Zr in ZrCl4, bonded to 4 Cl, and to 2 N of the surface", "atoms_like_it_with_itself": 1, "bond_lengths_ang": {"Cl": [2.35, 2.37, 2.43, 2.45], "surface N": [2.42, 2.5]}, "height_over_the_clean_face's_outermost_heavy_atom_ang": 1.4, "binding_energy_eV": {"r²SCAN": 187.43, "HSE06": 187.43, "PBEsol": 186.96}, "shifts": [{"from": "free ZrCl4's Zr bonded to 4 Cl", "eV": {"r²SCAN": -1.92, "HSE06": -1.92, "PBEsol": -2.0}, "initial-state_part_in_r²SCAN_eV": -0.94, "final-state_part_in_r²SCAN_eV": -0.98}], "in_r²SCAN": {"bader_charge_without_and_with_the_hole_e": [2.42, 2.35], "species'_gain_of_bader_electrons_with_the_hole": 0.24, "correction_for_the_hole's_images_already_included_eV": 3.08}}, {"line": "Cl 2p3/2", "atom": "Cl2", "which_is": "Cl in ZrCl4, bonded to Zr", "atoms_like_it_with_itself": 4, "bond_lengths_ang": {"Zr": [2.35]}, "height_over_the_clean_face's_outermost_heavy_atom_ang": 2.6, "binding_energy_eV": {"r²SCAN": 203.63, "HSE06": 203.64, "PBEsol": 203.64}, "shifts": [{"from": "free ZrCl4's Cl bonded to Zr", "eV": {"r²SCAN": -2.37, "HSE06": -2.39, "PBEsol": -2.37}, "initial-state_part_in_r²SCAN_eV": -1.5, "final-state_part_in_r²SCAN_eV": -0.87}], "in_r²SCAN": {"bader_charge_without_and_with_the_hole_e": [-0.6, 0.09], "species'_gain_of_bader_electrons_with_the_hole": 0.13, "range_of_the_like_atoms'_initial-state_shifts_from_this_one_eV": [-0.01, 0.18], "correction_for_the_hole's_images_already_included_eV": 3.16}}, {"line": "N 1s", "atom": "N3", "which_is": "surface N bonded to 2 H and Si, and to Zr of the species", "atoms_like_it_with_itself": 2, "bond_lengths_ang": {"H": [1.02, 1.02], "Si": [1.76], "species Zr": [2.5]}, "height_over_the_clean_face's_outermost_heavy_atom_ang": 0.0, "binding_energy_eV": {"r²SCAN": 404.35, "HSE06": 404.42, "PBEsol": 404.28}, "shifts": [{"from": "the substrate's own line", "eV": {"r²SCAN": 2.15, "HSE06": 2.15, "PBEsol": 1.99}, "initial-state_part_in_r²SCAN_eV": 1.41, "final-state_part_in_r²SCAN_eV": 0.74}], "in_r²SCAN": {"bader_charge_without_and_with_the_hole_e": [-1.62, -1.43], "correction_for_the_hole's_images_already_included_eV": 2.9}}], "agreement_of_the_functionals": {"shifts_whose_sign_they_agree_on": 3, "shifts_whose_sign_they_disagree_on": 0, "their_mean_span": "0.09 eV, or 4% of the shifts' mean size"}, "clean_face's_top_atoms'_binding_energies_in_r²SCAN_eV": ["N bonded to H and 2 Si, 1.9 Å deep: 402.54", "N bonded to H and 2 Si, 1.5 Å deep: 403.23", "N bonded to 2 H and Si, 0.0 Å deep: 403.89", "N bonded to 3 Si, 2.8 Å deep: 402.23"], "structure": {"about": "In Å, with z along the outward normal. The atoms with lines are numbered, and the rest of the species and the slab's nearest atoms follow.", "cell_ang": [[10.922, 0.0, 0.0], [0.068, 10.791, 0.0], [0.0, 0.0, 25.0]], "atoms": ["Zr1 0.00 0.00 0.00", "Cl2 0.76 1.86 1.22", "N3 -0.76 -1.94 -1.37", "Cl 2.03 -1.34 0.12", "Cl -1.80 1.14 -1.20", "Cl -1.34 -1.07 1.63", "H -1.59 -2.21 -0.85", "H -0.04 -2.62 -1.13", "Si -1.05 -1.94 -3.11", "H -3.70 -0.12 -1.26", "H 3.35 -2.90 -1.14", "N 1.17 0.96 -1.88", "O -0.21 -0.66 -3.66", "O -0.47 -3.34 -3.71", "H 2.15 0.70 -1.80", "H 1.12 1.96 -1.68", "H -2.84 3.16 -3.00", "N -2.69 -1.90 -3.56", "O -4.57 -0.24 -1.65", "O 3.28 -3.53 -1.85", "Si 0.61 0.74 -3.53", "H -4.94 2.61 -1.66", "N -0.24 2.12 -4.18", "N -4.78 2.37 -2.64", "Si -4.92 0.70 -2.92"]}, "run_times": ["the ground state of a slab in VASP, in PBEsol and then r²SCAN and then HSE06, with its answer to a field (120 atoms): 847 s on 16 vCPUs (Intel Xeon).", "a core hole of a slab in VASP, in PBEsol and then r²SCAN and then HSE06, 3 runs (120 atoms): 492 to 963 s each on 16 vCPUs (Intel Xeon)."]}